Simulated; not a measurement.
{"property": "energy of a planar fault", "host": "ZnS", "host_structure": "zinc-blende", "fault": "intrinsic stacking fault on (1 1 1)", "condition": "10×10²⁰ free holes per cm³", "series": ["The intrinsic stacking fault on (1 1 1) in zinc-blende ZnS, by free carriers"], "definition": "The energy is the excess over the perfect crystal, for each unit of the fault's area. The carriers have a uniform background of opposite charge in place of dopants, in the neutral crystal's lattice. The smearing weakens their binding, and a deep level can draw only on the carriers of this short cell.", "method": "r²SCAN, with plane waves and PAW, in a periodic cell of 28 atoms with no vacuum, and one fault in its 44 Å. The stacking defines the structure, so none was searched for. The atoms and the cell relaxed along the normal, keeping the threefold symmetry. The plane waves faded out smoothly about a cutoff of 360 eV, with Gaussian smearing of 0.1 eV, and energies are taken to zero width. It was relaxed on 13×13×1 k-points, and its energy is on 27×27×2. The DFT code's search for lower electronic states ran on each final structure, and included magnetic ones. HSE06, PBEsol and LDA repeated it as single points on r²SCAN's structures, at 300, 300 and 300 eV. The structures were scaled by 0.994 for PBEsol and 0.983 for LDA, which brings the pure host to that functional's own volume. HSE06 took the coarser mesh, and its energies add r²SCAN's change from that to the finer one. There is no spin–orbit coupling, and no vibration or temperature. Neighbours are listed out to 2.85 Å, or to 1.22 times the nearest one's distance if that is more.", "known_errors": "Against measured intrinsic, I2 and single Shockley faults in 20 semiconductors, the median error was 10% (6 mJ/m²) in r²SCAN, 11% in HSE06, 18% in PBEsol and 29% in LDA. r²SCAN missed by a factor of 1.7 to 4.6 in ZnO, where it was low, and in GaN, InN, BeO, ZnS and ZnSe, where it was high. Other stackings' energies weren't checked. Cells half as long again moved 14 faults' energies by 1.2 mJ/m² (0.5%) on average, and at most by 9 (2.5%). The effect of strain or of carriers hasn't been checked against measurements.", "fault_energy_mJ_per_m2": {"r2SCAN": 13.4, "HSE06": 5.7, "PBEsol": 13.9, "LDA": 17.6}, "agreement": "The methods agree on the sign. They span 11.9, or 94% of their mean size.", "at_the_fault_r2SCAN": {"energy_for_each_cell_of_the_plane_meV": 10.5, "area_of_that_cell_ang2": 12.58, "on_the_coarser_mesh_mJ_per_m2": 14.3, "expansion_along_the_normal_ang": 0.021, "layers_by_cubic_or_hexagonal_stacking": "cccccchhcccccc", "nearest_inequivalent_atoms": [{"element": "S", "height_ang": -3.51, "stacking": "cubic", "neighbours_ang": "4 Zn at 2.336", "bader_charge_e": -0.94}, {"element": "Zn", "height_ang": -2.73, "stacking": "hexagonal", "neighbours_ang": "4 S at 2.337", "bader_charge_e": 0.98}, {"element": "S", "height_ang": -0.39, "stacking": "hexagonal", "neighbours_ang": "4 Zn at 2.337", "bader_charge_e": -0.94}, {"element": "Zn", "height_ang": 0.39, "stacking": "hexagonal", "neighbours_ang": "4 S at 2.337", "bader_charge_e": 0.98}, {"element": "S", "height_ang": 2.73, "stacking": "hexagonal", "neighbours_ang": "4 Zn at 2.336", "bader_charge_e": -0.94}, {"element": "Zn", "height_ang": 3.51, "stacking": "cubic", "neighbours_ang": "4 S at 2.335", "bader_charge_e": 0.98}]}, "perfect_crystal_r2SCAN": {"space_group": "F-43m (216)", "unstrained_cell_to_which_the_indices_refer": {"a_ang": 5.39, "b_ang": 5.39, "c_ang": 5.39, "alpha": 90.0, "beta": 90.0, "gamma": 90.0}, "bulk_modulus_at_fixed_shape_and_sites_GPa": 79, "unstrained_gap_eV": 2.71, "atoms": [{"element": "S", "neighbours_ang": "4 Zn at 2.334", "bader_charge_e": -0.94}, {"element": "Zn", "neighbours_ang": "4 S at 2.334", "bader_charge_e": 0.98}]}, "structure_r2SCAN": {"space_group": "P3m1 (156)", "cell_ang": [[3.812, 0.0, 0.0], [1.906, 3.301, 0.0], [0.0, 0.0, 43.59]], "atoms_ang": ["Zn 0.000 0.000 -0.011", "S 0.000 0.000 2.323", "Zn 3.812 2.201 3.101", "S 3.812 2.201 5.435", "Zn 1.906 1.100 6.213", "S 1.906 1.100 8.547", "Zn 0.000 0.000 9.325", "S 0.000 0.000 11.659", "Zn 3.812 2.201 12.437", "S 3.812 2.201 14.771", "Zn 1.906 1.100 15.549", "S 1.906 1.100 17.883", "Zn 0.000 0.000 18.666", "S 0.000 0.000 21.005", "Zn 1.906 1.100 21.790", "S 1.906 1.100 24.127", "Zn 0.000 0.000 24.908", "S 0.000 0.000 27.241", "Zn 3.812 2.201 28.020", "S 3.812 2.201 30.354", "Zn 1.906 1.100 31.132", "S 1.906 1.100 33.466", "Zn 0.000 0.000 34.243", "S 0.000 0.000 36.578", "Zn 3.812 2.201 37.355", "S 3.812 2.201 39.690", "Zn 1.906 1.100 40.467", "S 1.906 1.100 42.801"]}, "notes_on_the_results": {"doubts": ["In HSE06 the DFT code warned of excitonic_instability. That is a numerical caution on a cell with little or no gap, and not a finding."]}, "run_times": ["r²SCAN relaxation of the perfect crystal, in the DFT code (2 atoms): 7 s on 8 vCPUs (AMD EPYC).", "r²SCAN relaxation of a fault, with single points of it and of the perfect crystal, in the DFT code (28 atoms): 481 s on 16 vCPUs (Intel Xeon).", "HSE06 single points on r²SCAN's structures, in the DFT code (28 atoms): 534 s on 16 vCPUs (Intel Xeon 6975P-C).", "PBEsol search for the perfect crystal's volume, in the DFT code (2 atoms): 4 s on 8 vCPUs (AMD EPYC).", "PBEsol single points on r²SCAN's structures, in the DFT code (28 atoms): 477 s on 16 vCPUs (Intel Xeon).", "LDA search for the perfect crystal's volume, in the DFT code (2 atoms): 4 s on 8 vCPUs (AMD EPYC).", "LDA single points on r²SCAN's structures, in the DFT code (28 atoms): 260 s on 16 vCPUs (Intel Xeon 6975P-C)."]}